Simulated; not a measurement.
{"formula": "Cs3Ta2AsS11", "space_group": "P2_1/c", "property": "relaxed structure and formation energy", "method": {"name": "r²SCAN+rVV10", "program": "dft"}, "notes": ["A learned potential took the relaxation's first steps, and DFT finished it. No distortion of lower symmetry was looked for, except any that an order of spins or orbitals brings, so the crystal may be unstable against one.", "The values with spin–orbit coupling rest on a further run, with no atom moved. All the others leave it out.", "The hull is built from a list of measured and predicted phases of these elements, in the same method. Most of those were relaxed by a learned potential and then loosely by DFT, which in a few left the potential's cell as it was.", "In our tests the cohesive energies of 22 transition metals missed by 0.4 eV per atom on average, and a compound carries its elements' errors in proportion.", "A label such as Cs1 counts that element's sites, in the structure's order.", "The formation energy is relative to bcc Cs, bcc Ta, grey As and orthorhombic S₈.", "Our list of phases has no other structure of this formula, so none was compared.", "The gap in r²SCAN+rVV10 is typically 20 to 30% too narrow, by our tests."], "structure": {"cell": {"a": 9.626, "b": 13.636, "c": 16.361, "beta": 116.82}, "sites": [["Cs", "4e", 0.0534, 0.0977, 0.1844], ["Cs", "4e", 0.1857, 0.5773, 0.96], ["Cs", "4e", 0.4382, 0.0423, 0.8103], ["Ta", "4e", 0.0936, 0.1943, 0.9036], ["Ta", "4e", 0.4477, 0.2049, 0.5779], ["As", "4e", 0.2683, 0.7004, 0.1928], ["S", "4e", 0.0242, 0.6351, 0.1254], ["S", "4e", 0.0592, 0.1402, 0.7677], ["S", "4e", 0.1506, 0.0534, 0.005], ["S", "4e", 0.1896, 0.2038, 0.5766], ["S", "4e", 0.1766, 0.6586, 0.6181], ["S", "4e", 0.2968, 0.1752, 0.41], ["S", "4e", 0.2989, 0.7106, 0.3375], ["S", "4e", 0.3419, 0.1106, 0.9951], ["S", "4e", 0.3689, 0.2278, 0.1897], ["S", "4e", 0.4721, 0.5527, 0.8762], ["S", "4e", 0.4858, 0.7375, 0.0492]], "relaxed_in": "r²SCAN+rVV10", "before_relaxation": {"source": "a calculated one from the Materials Cloud three-dimensional crystals database, as copied in the data set Massive Atomic Diversity", "space_group": "P2_1/c", "cell": {"a": 9.47, "b": 13.714, "c": 16.3, "beta": 116.92}, "sites": [["Cs", "4e", 0.0469, 0.0975, 0.1844], ["Cs", "4e", 0.1909, 0.5744, 0.9562], ["Cs", "4e", 0.4325, 0.0455, 0.8091], ["Ta", "4e", 0.0886, 0.1924, 0.9053], ["Ta", "4e", 0.4416, 0.2065, 0.5769], ["As", "4e", 0.2775, 0.7043, 0.1938], ["S", "4e", 0.0264, 0.6383, 0.1208], ["S", "4e", 0.0544, 0.1391, 0.7682], ["S", "4e", 0.1483, 0.053, 0.0074], ["S", "4e", 0.1792, 0.208, 0.5737], ["S", "4e", 0.1835, 0.6551, 0.6176], ["S", "4e", 0.2892, 0.1779, 0.4088], ["S", "4e", 0.3002, 0.713, 0.3375], ["S", "4e", 0.3425, 0.1119, 0.9968], ["S", "4e", 0.364, 0.2252, 0.1888], ["S", "4e", 0.481, 0.5538, 0.8781], ["S", "4e", 0.4873, 0.7394, 0.0484]]}}, "values": {"formation_energy_eV_per_atom": -1.026, "energy_above_hull_meV_per_atom": 0, "cohesive_energy_eV_per_atom": 4.32, "band_gap_eV": 2.05, "gap_is_direct": true, "least_direct_gap_eV": 2.05, "density_g_per_cm3": 4.12, "volume_Å3_per_atom": 28.18, "magnetic_order": "none", "formation_energy_with_spin_orbit_eV_per_atom": -1.024, "band_gap_with_spin_orbit_eV": 2.04, "least_direct_gap_with_spin_orbit_eV": 2.05, "dimensions_of_bonding": 3, "is_polar": false, "nearest_neighbours_Å": {"S–S": 2.07, "Ta–S": 2.22, "As–S": 2.23, "Cs–S": 3.38}, "neighbours": {"Cs1": "11 S at 3.48 to 4.35 Å and 1 Ta at 4.25 Å [2 more S at 4.50 to 4.59 Å]", "Cs2": "10 S at 3.38 to 4.27 Å, 1 As at 3.90 Å and 1 Ta at 4.22 Å [1 more S at 4.46 Å]", "Cs3": "11 S at 3.53 to 4.12 Å and 1 As at 3.81 Å [1 more S at 4.47 Å]", "Ta1": "7 S at 2.22 to 2.90 Å", "Ta2": "7 S (6 at 2.22 to 2.49 and 1 at 2.82 Å) [distorted TaS₇ pentagonal bipyramid]", "As": "3 S (1 at 2.23, 1 at 2.25 and 1 at 2.28 Å) and 2 Cs at 3.81 and 3.90 Å", "S1 and S7": "1 As at 2.25 to 2.28 Å, 1 Ta at 2.48 to 2.54 Å (As–S–Ta 90 to 104°) and 3 Cs at 3.45 to 3.94 Å", "S2": "1 Ta at 2.22 Å and 4 Cs at 3.50 to 3.82 Å", "S3 and S9": "1 S at 2.07 to 2.10 Å, 1 Ta at 2.43 to 2.45 Å (S–S–Ta 65°) and 3 Cs (2 at 3.48 to 3.60 and 1 at 3.96 to 4.12 Å)", "S4": "1 S at 2.10 Å, 2 Ta at 2.48 and 2.90 Å and 4 Cs at 3.77 to 4.27 Å", "S5": "1 As at 2.23 Å, 1 Ta at 2.51 Å (As–S–Ta 92°) and 2 Cs at 3.70 and 3.99 Å", "S6": "1 S at 2.07 Å, 2 Ta at 2.49 and 2.61 Å and 2 Cs at 3.53 and 3.80 Å", "S8": "1 S at 2.07 Å, 2 Ta at 2.46 and 2.82 Å and 2 Cs at 3.59 and 3.66 Å", "S10": "1 Ta at 2.22 Å and 4 Cs (3 at 3.53 to 3.63 and 1 at 4.35 Å)", "S11": "1 S at 2.07 Å, 1 Ta at 2.48 Å (S–S–Ta 66°) and 2 Cs at 3.38 and 3.65 Å"}, "shortest_distances_of_other_pairs_Å": {"Ta–Ta": 3.59}, "lowest_mixture_of_other_formulas": [{"formula": "Cs3Ta2S11", "space_group": "P2_1/c", "share_of_atoms": 0.594, "formation_energy_eV_per_atom": -1.049, "structure_is_from": "the Materials Project"}, {"formula": "CsTaS3", "space_group": "Pnma", "share_of_atoms": 0.217, "formation_energy_eV_per_atom": -1.374, "structure_is_from": "Alexandria"}, {"formula": "Cs2As8S13", "space_group": "Pbcn", "share_of_atoms": 0.142, "formation_energy_eV_per_atom": -0.416, "structure_is_from": "the Materials Project"}, {"formula": "CsAsS3", "space_group": "P2_1", "share_of_atoms": 0.046, "formation_energy_eV_per_atom": -0.67, "structure_is_by_analogy": true}], "energy_above_that_mixture_meV_per_atom": -15}, "measured": ["Measured: volume 27.89 Å³/atom (100 K, diffraction)."], "notes_on_the_results": {"notes": ["Through its 7 S, Ta1 shares a face with 1 Ta, and an edge with 1 As. Through its 7 S, Ta2 shares a face with 1 Ta, and a corner with 1 As. Through its 3 S, As shares an edge with 1 Ta, and a corner with 1 Ta. That count leaves out Cs.", "The relaxed crystal is itself among the listed phases, and the Materials Project or the COD lists a sample in its space group.", "No moments survive from a start with parallel spins.", "The band gap is direct, at the zone-boundary point k = (0.5, 0, 0). Here k is in the reciprocal axes of the conventional cell."], "on_the_method": {"known_error": "On compounds with a large volume per atom in our tests, it missed measured formation enthalpies by 0.06 eV per atom and volumes by 1.7% on average. Its competing phases and elements may have used any of our builds. Put on one zero, their energies agreed within 0.13 meV per atom in nine of ten, but about one magnetic run in fifty ended in another state."}}, "run_times": {"relaxation_and_ground_state": ["The learned potential PET-MAD, first guess at the structure, which DFT may not use (68 atoms): 27 s on 4 vCPUs (AMD EPYC).", "r²SCAN+rVV10 single point, 3 runs (68 atoms): from 8 s (4 k-points) to 55 s (24 k-points) on 16 vCPUs, summing to 86 s.", "r²SCAN+rVV10 relaxation (68 atoms, 6 k-points, 8 steps): 31 s on 16 vCPUs (AMD EPYC).", "r²SCAN+rVV10 single point with band energies, 3 runs (68 atoms, 6 k-points): from 23 s (bands at 14 k-points) to 2.6 min (bands at 58 k-points) on 16 vCPUs, summing to 3.8 min.", "r²SCAN+rVV10+SOC single point with band energies (68 atoms, 4 k-points, bands at 11 k-points): 71 s on 16 vCPUs (AMD EPYC).", "Together these used 1.9 vCPU-hours."]}}